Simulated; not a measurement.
{"reaction": "MoOI4 → MoOI3 + I", "what": "Loss of I from tetraiodooxomolybdenum as a radical, in the gas", "about": "Each species is calculated as one uncharged molecule in vacuum, in its lowest form found, whatever its form in a real solid, liquid or vapour. Molecules are chosen to fill series, and some have never been made.", "series": ["Loss of X from Mo(O)X4 as a radical, in the gas"], "method": {"program": "The DFT code, in Gaussian basis sets, with all electrons and scalar relativity (X2C).", "structures": "Shapes, conformers and spins were searched with the learned potential OrbMol-v2. The lowest few of each spin were then relaxed in PBE0-D3(BJ), which also gave the harmonic vibrations. That used x2c-TZVPPall on C and H, and the energies' basis on other atoms.", "energies": "Single points on those structures, each with a search for lower electronic states, in x2c-TZVPPall (quadruple zeta from K on) with added diffuse functions, and with no counterpoise correction. Open shells are unrestricted, and so is a singlet where that lowers it. Each species has the spin that is lowest in ωB97M-V, which is the main method. ωB97M(2) is a double hybrid. Its second-order term can fail badly for a partly filled d shell, above all in the first row.", "thermal_terms": "An ideal gas at 1 bar, of rigid rotors with PBE0-D3(BJ)'s unscaled harmonic vibrations. The entropy of modes under about 100 cm⁻¹ is damped by Grimme's formula. Only one conformer counts, so entropies and free energies of floppy molecules are rough. All the methods share these terms, and the spin–orbit shift.", "charges_and_bond_orders": "Intrinsic charges and spin populations come from the DFT code's own form of intrinsic atomic orbitals, and bond orders are Wiberg–Mayer indices in similar orbitals.", "spin_orbit_coupling": "Its shift is that of self-consistent two-component PBE0, in a triple-zeta basis with spin–orbit core potentials on heavy atoms. A light degenerate radical has its first-order lowering instead, and a free F, Cl or Br atom has its hydride's shift plus that lowering (an atom's from the DFT code's built-in PBE atom)."}, "check_against_measurements": "On 30 measured transition metals' bond enthalpies (nearly all to F, Cl or methyl, and none of them to Zr or Hf), ωB97M-V is off by a mean of 18 kJ/mol (4.8%), and passes the marks that were set beforehand. Its changes between like molecules are 23% off, and 47 of the 49 clear ones have the right sign. The other methods' mean errors are PBE0-D3(BJ) 3.7%, r²SCAN-D4 6.2%, ωB97M(2) 5.3%, CCSD(T) 3.8% on 25. CCSD(T)'s leaves out 1 case with a free Cu atom or opposed spins, withheld by a rule made after this check showed that such values can be far off.", "check_of_the_search": "Of 139 random reactions that were searched again, with 2.5 times the effort and other random starts, 0 of 263 species and 2 of 32 saddles came out over 4 kJ/mol lower. The largest fall in a barrier was 41 kJ/mol (13%). The reaction enthalpies moved by a mean of 0.1 kJ/mol (0.04%). That leaves out 1 whose repeat hadn't ended.", "doubts": ["Some of these results are doubtful; see the notes after them."], "products_less_reactants": {"enthalpy_at_298_K_kJ_per_mol": {"ωB97M-V": 55.7, "PBE0-D3(BJ)": 86.9, "r²SCAN-D4": 87.6, "ωB97M(2)": 64.2}, "agreement": "The 4 values agree on its sign. They span 32 kJ/mol, or 57% of ωB97M-V's.", "no_value": {"CCSD(T)": "A species has opposed spins, which this run wasn't set up to hold."}, "its_parts_kJ_per_mol": {"ωB97M-V electronic energy": 83.8, "spin–orbit shift": -26.6, "PBE0-D3(BJ) zero-point energy": -1.7, "heating to 298 K": 0.3}, "PBE0-D3(BJ)_entropy_at_298_K_J_per_mol_K": 138, "ωB97M-V_Gibbs_energy_at_1_bar_kJ_per_mol": {"298 K": 15, "500 K": -15, "700 K": -44}, "D3(BJ)_dispersion's_part_of_PBE0's_value_kJ_per_mol": 15.8}, "the_broken_bond_in_PBE0-D3(BJ)": {"ligand": "I", "distances_Å": {"Mo–I": 2.753}, "bond_order": 0.64, "relaxed_force_constant_N_per_m": 109, "ligand's_intrinsic_charge_e": -0.09, "ligand's_Bader_charge_e": -0.17, "electronic_energy_to_part_the_unrelaxed_fragments_kJ_per_mol": 154, "their_relaxation_afterwards_kJ_per_mol": {"the rest": -39, "the ligand": 0}}, "ceilings_on_the_rate": {"method": "A rough ceiling, as no path was searched: the equilibrium constant, times the rate at which the two products would rejoin if every collision of hard spheres 5 Å across did so, and at most kT/h. A barrier to rejoining, a change of spin or the need to line up makes the real rate lower, perhaps by powers of ten. It's the forward rate alone, in the high-pressure limit, so a small molecule at a reactor's pressure can be far slower, and a surface far faster. The rates aren't checked against measurements, and an error of 10 kJ/mol changes one 8-fold at 300 °C. The methods share their entropies, whose error can be tenfold too, and isn't in the spread.", "200 °C": {"log10_of_the_rate_per_s": {"ωB97M-V": 10.8, "PBE0-D3(BJ)": 7.3, "r²SCAN-D4": 7.3, "ωB97M(2)": 9.8}, "spread_across_methods_in_powers_of_ten": 3.5, "in_ωB97M-V": {"set_by": "the products' parting", "ΔH_kJ_per_mol": 55, "log10_of_the_prefactor_of_exp(−ΔH/RT)_per_s": 16.9}}, "300 °C": {"log10_of_the_rate_per_s": {"ωB97M-V": 11.9, "PBE0-D3(BJ)": 9.0, "r²SCAN-D4": 9.0, "ωB97M(2)": 11.1}, "spread_across_methods_in_powers_of_ten": 2.9, "in_ωB97M-V": {"set_by": "the products' parting", "ΔH_kJ_per_mol": 55, "log10_of_the_prefactor_of_exp(−ΔH/RT)_per_s": 16.9}}, "400 °C": {"log10_of_the_rate_per_s": {"ωB97M-V": 12.6, "PBE0-D3(BJ)": 10.2, "r²SCAN-D4": 10.2, "ωB97M(2)": 12.0}, "spread_across_methods_in_powers_of_ten": 2.5, "in_ωB97M-V": {"set_by": "the products' parting", "ΔH_kJ_per_mol": 54, "log10_of_the_prefactor_of_exp(−ΔH/RT)_per_s": 16.8}}}, "species": [{"species": "MoOI4", "name": "tetraiodooxomolybdenum", "formula": "I4MoO", "spin": "singlet", "⟨S²⟩_in_ωB97M-V": 0.942, "starts_relaxed": {"by the learned potential": 16, "by DFT, until clearly higher": 3}, "in_PBE0-D3(BJ)": {"bonds_to_the_centre": [{"ligand": "O", "count": 1, "distances_Å": {"Mo–O": 1.632}, "bond_order": 2.08, "relaxed_force_constant_N_per_m": 937, "ligand's_intrinsic_charge_e": -0.35}, {"ligand": "I", "count": 2, "distances_Å": {"Mo–I": 2.682}, "bond_order": 0.73, "relaxed_force_constant_N_per_m": 75, "ligand's_intrinsic_charge_e": -0.15}, {"ligand": "I", "count": 1, "distances_Å": {"Mo–I": 2.753}, "bond_order": 0.64, "relaxed_force_constant_N_per_m": 109, "ligand's_intrinsic_charge_e": -0.09}, {"ligand": "I", "count": 1, "distances_Å": {"Mo–I": 2.63}, "bond_order": 0.94, "relaxed_force_constant_N_per_m": 164, "ligand's_intrinsic_charge_e": -0.25}], "angles_degrees": {"I–Mo–I": [76, 95, 139, 146], "I–Mo–O": [103, 109, 111]}, "centre's_charge_e": {"intrinsic": 0.99, "Bader": 1.74}, "centre's_intrinsic_spin_population": -0.86, "dipole_moment_D": 1.36, "highest_filled_level_eV": -7.08, "orbital_gap_eV": 1.82, "zero_point_energy_kJ_per_mol": 15.4, "entropy_at_298_K_J_per_mol_K": 465, "strongest_harmonic_infrared_bands_[cm⁻¹,km/mol]": [[187, 8], [263, 13], [286, 40], [1085, 103]], "atoms_Å": "Mo 0.000 0.000 0.000; O -1.101 -0.880 -0.823; I 2.340 -0.817 -1.026; I 0.882 2.148 -1.480; I -1.426 2.074 0.926; I 0.390 -1.088 2.362"}}, {"species": "MoOI3", "name": "triiodooxomolybdenum", "formula": "I3MoO", "spin": "doublet", "⟨S²⟩_in_ωB97M-V": 0.758, "starts_relaxed": {"by the learned potential": 16, "by DFT, until clearly higher": 5}, "in_PBE0-D3(BJ)": {"bonds_to_the_centre": [{"ligand": "O", "count": 1, "distances_Å": {"Mo–O": 1.641}, "bond_order": 2.02, "relaxed_force_constant_N_per_m": 904, "ligand's_intrinsic_charge_e": -0.39}, {"ligand": "I", "count": 3, "distances_Å": {"Mo–I": 2.593}, "bond_order": 0.99, "relaxed_force_constant_N_per_m": 185, "ligand's_intrinsic_charge_e": -0.23}], "angles_degrees": {"I–Mo–I": [103, 116], "I–Mo–O": [104, 114]}, "centre's_charge_e": {"intrinsic": 1.03, "Bader": 1.73}, "centre's_intrinsic_spin_population": 0.85, "dipole_moment_D": 0.96, "highest_filled_level_eV": -6.76, "orbital_gap_eV": 2.51, "zero_point_energy_kJ_per_mol": 13.7, "entropy_at_298_K_J_per_mol_K": 422, "strongest_harmonic_infrared_bands_[cm⁻¹,km/mol]": [[136, 4], [183, 2], [206, 1], [272, 108], [1067, 152]], "atoms_Å": "Mo 0.000 0.000 0.000; O 0.383 -1.412 -0.743; I -2.549 0.397 0.268; I 0.703 1.828 -1.703; I 1.462 0.532 2.075"}}, {"species": "I", "name": "iodine atom", "formula": "I", "smiles": "[I]", "spin": "doublet", "⟨S²⟩_in_ωB97M-V": 0.753}], "notes_on_the_results": {"doubts": ["In ωB97M-V, MoOI4 is a mixture of spins (⟨S²⟩ is 0.94, against 0.00 for a pure singlet), and its energy isn't corrected for that."]}, "run_times": ["search over shapes, conformers and spins, with the learned potential OrbMol-v2, 2 runs (5 to 6 atoms): 18 to 21 s each on 4 vCPUs (AMD EPYC).", "PBE0-D3(BJ) relaxations and vibrations, in the DFT code, 2 runs (5 to 6 atoms): 1,876 to 2,391 s each on 8 vCPUs (AMD EPYC).", "single points in four functionals, with PBE0's charges and bond orders, in the DFT code, 2 runs (5 to 6 atoms): 175 to 546 s each on 8 vCPUs (AMD EPYC, Intel Xeon).", "PBE0-D3(BJ) relaxations and vibrations, in the DFT code (1 atoms): 6 s on 4 vCPUs (AMD EPYC).", "single points in four functionals, with PBE0's charges and bond orders, in the DFT code (1 atoms): 7 s on 4 vCPUs (AMD EPYC).", "PBE0 single points without and with spin–orbit coupling, in the DFT code (6 atoms): 173 s on 8 vCPUs (AMD EPYC).", "CCSD(T) in a triple-zeta basis, and MP2 in a quadruple-zeta one, in the DFT code, 2 runs (5 to 6 atoms): 746 to 1,567 s each on 16 vCPUs (AMD EPYC).", "PBE0 single points without and with spin–orbit coupling, in the DFT code, 2 runs (1 to 5 atoms): 4 to 99 s each on 4 vCPUs (AMD EPYC).", "CCSD(T) in a triple-zeta basis, and MP2 in a quadruple-zeta one, in the DFT code (1 atoms): 5 s on 4 vCPUs (AMD EPYC).", "PBE0-D3(BJ) single points of the two unrelaxed fragments, in the DFT code (5 atoms): 48 s on 4 vCPUs (AMD EPYC)."]}